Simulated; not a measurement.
{"material": "amorphous Hf₂Y₂O₇ on 4H-SiC", "family": "amorphous insulators on GaN and silicon carbide", "design": {"channel": "4H-SiC", "host": "Y", "guest": "Hf", "share": 0.5, "nitrogen": 0}, "what": "one periodic stack of amorphous Hf₂Y₂O₇ and 4H-SiC(0001), with two interfaces", "formula": "Hf16Y16C120H24O68Si120", "method": "Quenched from the melt with the learned potential PET-MAD, and partly relaxed in r²SCAN with the channel's inner planes held. The barriers use this stack's line-up, HSE06 edges for the channel, and dielectric-dependent PBE0 edges for the vibrating glass. The channel is two mirrored halves, whose backs are capped with hydrogen and face each other across a gap.", "check_against_measurements": {"summary": "Barriers for holes were compared with 18 photoemission values from three groups, mostly of simple oxides on GaN. A change of insulator within one group's values was 0.63 eV off, against 1.03 eV for predicting no change, but among the metal oxides alone it was hardly better than predicting no change. Barriers for electrons failed the same check (1.6 eV off, no better than no change), and oxynitrides, the interface's own dipole and the other properties are unchecked.", "properties": {"barrier for holes": {"bar": "missed, with an error in a change of 0.63 eV, where 0.5 was allowed and predicting no change gives 1.03", "least_change_taken_as_resolved": "0.65 eV"}}, "failed": {"barrier for electrons": "an error in a change of 1.63 eV, against a bar of 0.50 and 1.60 for predicting no change"}}, "known_limit": "Against 12 measured cases on GaN and SiC, ten of this method's conduction edges were within about 0.8 eV, as often high as low. MgO's was about 3 eV too low, and that of an oxide of Al and Ti 1.5 eV too high. So a change in the barrier for electrons between insulators was no better than predicting none.", "caveats": ["By our own rule, a cell is partly crystallised if its cations' strongest Bragg peak is over half a perfect crystal's. Glassy ones have 0.15 to 0.4 of it, and some lie between.", "The hybrid's gaps of these glasses can miss those of real films by about 2 eV either way. Silica's is 9.9 eV against a measured 8.9 (Afanas'ev and Stesmans, 2000), and MgO's barriers on GaN are 2.3 eV for holes and 0.1 for electrons, against a measured 1.2 and 2.8 (Supardan and colleagues, 2019)."], "against_photoemission": "This very pair wasn't compared. In the check's Al₂Hf₂O₇ on 4H-SiC, the insulator's conduction edge over the channel's valence edge is 0.24 eV below one group's measured value, and the barrier for holes is 1.01 eV above one group's measured value. In the check's HfO₂ on 4H-SiC, the insulator's conduction edge over the channel's valence edge is 0.23 eV above one group's measured value, and the barrier for holes is 0.57 eV above one group's measured value. This design may miss by another amount.", "quench_ps": 13.8, "partly_crystallised": false, "strongest_bragg_peak_of_the_cations": 0.274, "barriers_ev": {"electrons": 0.642, "holes": 2.406}, "r2scan_gap_at_one_k_point_ev": 2.551, "largest_force_left_ev_angstrom": 0.052, "structure_from_learned_potential": {"lattice_angstrom": [[9.228, 5.328, 0.0], [-9.228, 5.328, 0.0], [0.0, 0.0, 44.403]], "sites_fractional": [["Si", 0.9999, 0.5036, 0.6163], ["Si", 0.1688, 0.8391, 0.6167], ["Si", 0.9977, 0.9985, 0.6151], ["Si", 0.168, 0.3409, 0.6174], ["Si", 0.3319, 0.6688, 0.6191], ["Si", 0.3295, 0.1691, 0.619], ["Si", 0.4984, 0.5009, 0.6197], ["Si", 0.6672, 0.8347, 0.6173], ["Si", 0.5027, 0.0043, 0.6183], ["Si", 0.6632, 0.3348, 0.6182], ["Si", 0.8336, 0.6663, 0.6163], ["Si", 0.8362, 0.1759, 0.617], ["C", 0.1675, 0.6695, 0.6033], ["C", 0.337, 0.0062, 0.6038], ["C", 0.1648, 0.1691, 0.6035], ["C", 0.3356, 0.5048, 0.6038], ["C", 0.4999, 0.835, 0.6044], ["C", 0.4977, 0.3349, 0.6044], ["C", 0.6656, 0.6675, 0.6039], ["C", 0.8316, 0.0038, 0.6034], ["C", 0.6671, 0.1707, 0.6034], ["C", 0.8307, 0.4989, 0.603], ["C", 0.9994, 0.8335, 0.6019], ["C", 0.0012, 0.338, 0.6026], ["Si", 0.1671, 0.6669, 0.5607], ["Si", 0.3344, 0.0016, 0.561], ["Si", 0.1669, 0.1674, 0.5607], ["Si", 0.334, 0.501, 0.5611], ["Si", 0.4996, 0.8332, 0.5611], ["Si", 0.4995, 0.3336, 0.5612], ["Si", 0.6658, 0.6665, 0.5609], ["Si", 0.8326, 0.0007, 0.5604], ["Si", 0.6664, 0.1674, 0.5607], ["Si", 0.8326, 0.4994, 0.5605], ["Si", 0.9999, 0.8332, 0.56], ["Si", 0.0002, 0.3341, 0.5603], ["C", 0.1667, 0.5, 0.5464], ["C", 0.3333, 0.8333, 0.5464], ["C", 0.1667, 1.0, 0.5464], ["C", 0.3333, 0.3333, 0.5464], ["C", 0.5, 0.6667, 0.5464], ["C", 0.5, 0.1667, 0.5464], ["C", 0.6667, 0.5, 0.5464], ["C", 0.8333, 0.8333, 0.5464], ["C", 0.6667, 1.0, 0.5464], ["C", 0.8333, 0.3333, 0.5464], ["C", 0.0, 0.6667, 0.5464], ["C", 0.0, 0.1667, 0.5464], ["Si", 0.1667, 0.5, 0.5038], ["Si", 0.3333, 0.8333, 0.5038], ["Si", 0.1667, 1.0, 0.5038], ["Si", 0.3333, 0.3333, 0.5038], ["Si", 0.5, 0.6667, 0.5038], ["Si", 0.5, 0.1667, 0.5038], ["Si", 0.6667, 0.5, 0.5038], ["Si", 0.8333, 0.8333, 0.5038], ["Si", 0.6667, 1.0, 0.5038], ["Si", 0.8333, 0.3333, 0.5038], ["Si", 0.0, 0.6667, 0.5038], ["Si", 0.0, 0.1667, 0.5038], ["C", 0.1667, 0.6667, 0.4896], ["C", 0.3333, 0.0, 0.4896], ["C", 0.1667, 0.1667, 0.4896], ["C", 0.3333, 0.5, 0.4896], ["C", 0.5, 0.8333, 0.4896], ["C", 0.5, 0.3333, 0.4896], ["C", 0.6667, 0.6667, 0.4896], ["C", 0.8333, 0.0, 0.4896], ["C", 0.6667, 0.1667, 0.4896], ["C", 0.8333, 0.5, 0.4896], ["C", 0.0, 0.8333, 0.4896], ["C", 0.0, 0.3333, 0.4896], ["Si", 0.1667, 0.6667, 0.447], ["Si", 0.3333, 0.0, 0.447], ["Si", 0.1667, 0.1667, 0.447], ["Si", 0.3333, 0.5, 0.447], ["Si", 0.5, 0.8333, 0.447], ["Si", 0.5, 0.3333, 0.447], ["Si", 0.6667, 0.6667, 0.447], ["Si", 0.8333, 0.0, 0.447], ["Si", 0.6667, 0.1667, 0.447], ["Si", 0.8333, 0.5, 0.447], ["Si", 0.0, 0.8333, 0.447], ["Si", 0.0, 0.3333, 0.447], ["C", 1.0, 0.5, 0.433], ["C", 0.1667, 0.8333, 0.433], ["C", 0.0, 0.0, 0.433], ["C", 0.1667, 0.3333, 0.433], ["C", 0.3333, 0.6667, 0.433], ["C", 0.3333, 0.1667, 0.433], ["C", 0.5, 0.5, 0.433], ["C", 0.6667, 0.8333, 0.433], ["C", 0.5, 1.0, 0.433], ["C", 0.6667, 0.3333, 0.433], ["C", 0.8333, 0.6667, 0.433], ["C", 0.8333, 0.1667, 0.433], ["Si", 1.0, 0.5, 0.3904], ["Si", 0.1667, 0.8333, 0.3904], ["Si", 0.0, 0.0, 0.3904], ["Si", 0.1667, 0.3333, 0.3904], ["Si", 0.3333, 0.6667, 0.3904], ["Si", 0.3333, 0.1667, 0.3904], ["Si", 0.5, 0.5, 0.3904], ["Si", 0.6667, 0.8333, 0.3904], ["Si", 0.5, 1.0, 0.3904], ["Si", 0.6667, 0.3333, 0.3904], ["Si", 0.8333, 0.6667, 0.3904], ["Si", 0.8333, 0.1667, 0.3904], ["C", 0.1667, 0.6667, 0.3762], ["C", 0.3333, 0.0, 0.3762], ["C", 0.1667, 0.1667, 0.3762], ["C", 0.3333, 0.5, 0.3762], ["C", 0.5, 0.8333, 0.3762], ["C", 0.5, 0.3333, 0.3762], ["C", 0.6667, 0.6667, 0.3762], ["C", 0.8333, 0.0, 0.3762], ["C", 0.6667, 0.1667, 0.3762], ["C", 0.8333, 0.5, 0.3762], ["C", 0.0, 0.8333, 0.3762], ["C", 0.0, 0.3333, 0.3762], ["H", 0.1667, 0.6667, 0.3521], ["H", 0.3333, 0.0, 0.3521], ["H", 0.1667, 0.1667, 0.3521], ["H", 0.3333, 0.5, 0.3521], ["H", 0.5, 0.8333, 0.3521], ["H", 0.5, 0.3333, 0.3521], ["H", 0.6667, 0.6667, 0.3521], ["H", 0.8333, 0.0, 0.3521], ["H", 0.6667, 0.1667, 0.3521], ["H", 0.8333, 0.5, 0.3521], ["H", 0.0, 0.8333, 0.3521], ["H", 0.0, 0.3333, 0.3521], ["Si", 0.9998, 0.4995, 0.0011], ["Si", 0.1664, 0.8333, 0.9989], ["Si", 0.9984, 0.9992, 0.0003], ["Si", 0.1681, 0.3321, 0.9998], ["Si", 0.3362, 0.665, 0.0008], ["Si", 0.3286, 0.1624, 0.0001], ["Si", 0.5004, 0.5005, 0.0014], ["Si", 0.6671, 0.834, 0.0021], ["Si", 0.4989, 0.9983, 0.9993], ["Si", 0.6656, 0.3318, 0.0001], ["Si", 0.832, 0.6647, 0.9986], ["Si", 0.8356, 0.1677, 0.0006], ["C", 0.1688, 0.668, 0.0137], ["C", 0.3326, 0.9983, 0.0138], ["C", 0.1649, 0.1649, 0.0144], ["C", 0.3335, 0.4988, 0.0147], ["C", 0.5002, 0.8336, 0.0147], ["C", 0.4981, 0.3312, 0.0137], ["C", 0.6676, 0.6669, 0.0145], ["C", 0.8335, 0.0008, 0.0147], ["C", 0.6666, 0.1654, 0.0136], ["C", 0.8316, 0.4988, 0.0141], ["C", 0.9997, 0.832, 0.0132], ["C", 0.0012, 0.3329, 0.0144], ["Si", 0.1672, 0.6674, 0.0565], ["Si", 0.3329, 0.9994, 0.0565], ["Si", 0.1664, 0.1664, 0.0567], ["Si", 0.3332, 0.4998, 0.057], ["Si", 0.4998, 0.8335, 0.057], ["Si", 0.4996, 0.3328, 0.0566], ["Si", 0.6672, 0.6667, 0.0569], ["Si", 0.8337, 0.0005, 0.0571], ["Si", 0.6666, 0.1664, 0.0565], ["Si", 0.8328, 0.4998, 0.0566], ["Si", 0.0002, 0.833, 0.0563], ["Si", 0.0002, 0.3331, 0.0568], ["C", 0.1667, 0.5, 0.0708], ["C", 0.3333, 0.8333, 0.0708], ["C", 0.1667, 1.0, 0.0708], ["C", 0.3333, 0.3333, 0.0708], ["C", 0.5, 0.6667, 0.0708], ["C", 0.5, 0.1667, 0.0708], ["C", 0.6667, 0.5, 0.0708], ["C", 0.8333, 0.8333, 0.0708], ["C", 0.6667, 1.0, 0.0708], ["C", 0.8333, 0.3333, 0.0708], ["C", 0.0, 0.6667, 0.0708], ["C", 0.0, 0.1667, 0.0708], ["Si", 0.1667, 0.5, 0.1134], ["Si", 0.3333, 0.8333, 0.1134], ["Si", 0.1667, 1.0, 0.1134], ["Si", 0.3333, 0.3333, 0.1134], ["Si", 0.5, 0.6667, 0.1134], ["Si", 0.5, 0.1667, 0.1134], ["Si", 0.6667, 0.5, 0.1134], ["Si", 0.8333, 0.8333, 0.1134], ["Si", 0.6667, 1.0, 0.1134], ["Si", 0.8333, 0.3333, 0.1134], ["Si", 0.0, 0.6667, 0.1134], ["Si", 0.0, 0.1667, 0.1134], ["C", 0.1667, 0.6667, 0.1276], ["C", 0.3333, 0.0, 0.1276], ["C", 0.1667, 0.1667, 0.1276], ["C", 0.3333, 0.5, 0.1276], ["C", 0.5, 0.8333, 0.1276], ["C", 0.5, 0.3333, 0.1276], ["C", 0.6667, 0.6667, 0.1276], ["C", 0.8333, 0.0, 0.1276], ["C", 0.6667, 0.1667, 0.1276], ["C", 0.8333, 0.5, 0.1276], ["C", 0.0, 0.8333, 0.1276], ["C", 0.0, 0.3333, 0.1276], ["Si", 0.1667, 0.6667, 0.1701], ["Si", 0.3333, 0.0, 0.1701], ["Si", 0.1667, 0.1667, 0.1701], ["Si", 0.3333, 0.5, 0.1701], ["Si", 0.5, 0.8333, 0.1701], ["Si", 0.5, 0.3333, 0.1701], ["Si", 0.6667, 0.6667, 0.1701], ["Si", 0.8333, 0.0, 0.1701], ["Si", 0.6667, 0.1667, 0.1701], ["Si", 0.8333, 0.5, 0.1701], ["Si", 0.0, 0.8333, 0.1701], ["Si", 0.0, 0.3333, 0.1701], ["C", 1.0, 0.5, 0.1842], ["C", 0.1667, 0.8333, 0.1842], ["C", 0.0, 0.0, 0.1842], ["C", 0.1667, 0.3333, 0.1842], ["C", 0.3333, 0.6667, 0.1842], ["C", 0.3333, 0.1667, 0.1842], ["C", 0.5, 0.5, 0.1842], ["C", 0.6667, 0.8333, 0.1842], ["C", 0.5, 1.0, 0.1842], ["C", 0.6667, 0.3333, 0.1842], ["C", 0.8333, 0.6667, 0.1842], ["C", 0.8333, 0.1667, 0.1842], ["Si", 1.0, 0.5, 0.2268], ["Si", 0.1667, 0.8333, 0.2268], ["Si", 0.0, 0.0, 0.2268], ["Si", 0.1667, 0.3333, 0.2268], ["Si", 0.3333, 0.6667, 0.2268], ["Si", 0.3333, 0.1667, 0.2268], ["Si", 0.5, 0.5, 0.2268], ["Si", 0.6667, 0.8333, 0.2268], ["Si", 0.5, 1.0, 0.2268], ["Si", 0.6667, 0.3333, 0.2268], ["Si", 0.8333, 0.6667, 0.2268], ["Si", 0.8333, 0.1667, 0.2268], ["C", 0.1667, 0.6667, 0.241], ["C", 0.3333, 0.0, 0.241], ["C", 0.1667, 0.1667, 0.241], ["C", 0.3333, 0.5, 0.241], ["C", 0.5, 0.8333, 0.241], ["C", 0.5, 0.3333, 0.241], ["C", 0.6667, 0.6667, 0.241], ["C", 0.8333, 0.0, 0.241], ["C", 0.6667, 0.1667, 0.241], ["C", 0.8333, 0.5, 0.241], ["C", 0.0, 0.8333, 0.241], ["C", 0.0, 0.3333, 0.241], ["H", 0.1667, 0.6667, 0.2651], ["H", 0.3333, 0.0, 0.2651], ["H", 0.1667, 0.1667, 0.2651], ["H", 0.3333, 0.5, 0.2651], ["H", 0.5, 0.8333, 0.2651], ["H", 0.5, 0.3333, 0.2651], ["H", 0.6667, 0.6667, 0.2651], ["H", 0.8333, 0.0, 0.2651], ["H", 0.6667, 0.1667, 0.2651], ["H", 0.8333, 0.5, 0.2651], ["H", 0.0, 0.8333, 0.2651], ["H", 0.0, 0.3333, 0.2651], ["Hf", 0.8947, 0.1423, 0.7407], ["O", 0.835, 0.6638, 0.6531], ["O", 0.7714, 0.1985, 0.7096], ["Y", 0.0889, 0.9314, 0.7448], ["O", 0.1611, 0.6481, 0.9173], ["O", 0.2817, 0.7084, 0.7269], ["Y", 0.1044, 0.4357, 0.9312], ["Y", 0.1535, 0.6956, 0.6841], ["O", 0.8873, 0.3117, 0.7643], ["Hf", 0.8635, 0.8149, 0.6818], ["O", 0.8287, 0.6594, 0.9623], ["O", 0.4965, 0.1094, 0.7292], ["O", 0.5042, 0.5066, 0.9642], ["O", 0.9862, 0.0649, 0.9037], ["O", 0.5834, 0.6448, 0.7747], ["O", 0.4346, 0.4432, 0.8251], ["O", 0.315, 0.1749, 0.8979], ["O", 0.7796, 0.6436, 0.8494], ["O", 0.2391, 0.1538, 0.7185], ["O", 0.5673, 0.3306, 0.8502], ["Y", 0.1426, 0.0137, 0.9259], ["O", 0.6764, 0.8405, 0.6559], ["O", 0.6613, 0.3346, 0.6563], ["O", 0.3513, 0.6669, 0.9636], ["O", 0.2409, 0.4627, 0.7745], ["Hf", 0.2606, 0.3187, 0.7474], ["Y", 0.112, 0.1728, 0.6806], ["Y", 0.0904, 0.5264, 0.7544], ["O", 0.6875, 0.3982, 0.7182], ["Hf", 0.8288, 0.9941, 0.9334], ["O", 0.4414, 0.4449, 0.7234], ["Y", 0.4707, 0.3202, 0.9334], ["O", 0.4897, 0.9873, 0.9624], ["O", 0.9806, 0.5214, 0.712], ["Hf", 0.4798, 0.2791, 0.8074], ["O", 0.0382, 0.872, 0.8175], ["Hf", 0.4419, 0.1275, 0.8716], ["O", 0.7366, 0.8005, 0.91], ["Hf", 0.7256, 0.2258, 0.93], ["O", 0.3676, 0.934, 0.8967], ["O", 0.4419, 0.7341, 0.9105], ["Hf", 0.4402, 0.9036, 0.745], ["O", 0.3291, 0.6716, 0.6565], ["Hf", 0.3334, 0.82, 0.9352], ["O", 0.527, 0.0116, 0.6554], ["Hf", 0.6779, 0.2539, 0.7526], ["Y", 0.6724, 0.0254, 0.8087], ["O", 0.5436, 0.0159, 0.8494], ["O", 0.4552, 0.845, 0.7891], ["O", 0.3003, 0.7149, 0.8412], ["O", 0.174, 0.848, 0.6525], ["Hf", 0.6813, 0.012, 0.6806], ["Y", 0.092, 0.0917, 0.8127], ["O", 0.0675, 0.6348, 0.7946], ["Y", 0.4135, 0.6216, 0.8035], ["O", 0.6887, 0.043, 0.7593], ["O", 0.895, 0.3904, 0.9125], ["Hf", 0.8346, 0.3798, 0.6842], ["Y", 0.9507, 0.629, 0.9262], ["O", 0.9999, 0.4997, 0.9648], ["O", 0.9936, 0.5043, 0.6536], ["O", 0.8731, 0.7204, 0.759], ["O", 0.8376, 0.1652, 0.963], ["O", 0.838, 0.1913, 0.6546], ["O", 0.1742, 0.3357, 0.9635], ["Y", 0.4682, 0.2661, 0.6937], ["O", 0.0132, 0.8206, 0.8992], ["O", 0.5214, 0.5098, 0.9033], ["O", 0.2619, 0.9102, 0.7633], ["O", 0.3163, 0.1538, 0.9633], ["O", 0.3172, 0.1755, 0.656], ["O", 0.6899, 0.6953, 0.7077], ["O", 0.6563, 0.3221, 0.9629], ["O", 0.876, 0.0266, 0.8312], ["Y", 0.8774, 0.8705, 0.8683], ["O", 0.7033, 0.0493, 0.9113], ["Hf", 0.5733, 0.5293, 0.8589], ["O", 0.5491, 0.8686, 0.7099], ["Y", 0.2471, 0.8508, 0.8105], ["O", 0.4966, 0.5011, 0.6566], ["O", 0.3003, 0.2239, 0.7827], ["O", 0.167, 0.351, 0.6537], ["Hf", 0.5587, 0.6718, 0.9335], ["Y", 0.8781, 0.6459, 0.8035], ["O", 0.8779, 0.0132, 0.7042], ["O", 0.09, 0.3047, 0.7233], ["O", 0.5632, 0.7225, 0.8509], ["Hf", 0.4562, 0.8205, 0.8684], ["O", 0.6703, 0.8359, 0.9647], ["O", 0.1711, 0.8359, 0.9608], ["O", 0.66, 0.4242, 0.7785], ["O", 0.5778, 0.1652, 0.7938], ["O", 0.027, 0.8234, 0.7034], ["Hf", 0.6698, 0.5793, 0.7449], ["O", 0.5852, 0.2452, 0.9051], ["Y", 0.471, 0.6387, 0.6894], ["O", 0.9855, 0.9851, 0.6521], ["O", 0.3225, 0.0924, 0.8323], ["O", 0.9888, 0.9997, 0.9634], ["O", 0.0185, 0.088, 0.7664]]}, "structure_after_r2scan": {"lattice_angstrom": [[9.228, 5.328, 0.0], [-9.228, 5.328, 0.0], [0.0, 0.0, 44.403]], "sites_fractional": [["Si", 0.001, 0.5034, 0.6159], ["Si", 0.1696, 0.8381, 0.6167], ["Si", 0.9988, 0.9977, 0.615], ["Si", 0.1683, 0.3391, 0.6173], ["Si", 0.3332, 0.6679, 0.6186], ["Si", 0.3318, 0.1689, 0.6185], ["Si", 0.4998, 0.5016, 0.6191], ["Si", 0.669, 0.8346, 0.6169], ["Si", 0.5041, 0.0036, 0.6181], ["Si", 0.6653, 0.3345, 0.618], ["Si", 0.835, 0.6666, 0.616], ["Si", 0.8373, 0.1751, 0.6164], ["C", 0.1686, 0.6693, 0.6031], ["C", 0.3378, 0.0052, 0.6038], ["C", 0.166, 0.1683, 0.6034], ["C", 0.3355, 0.5035, 0.6035], ["C", 0.5011, 0.8347, 0.6042], ["C", 0.4996, 0.335, 0.6043], ["C", 0.6673, 0.6678, 0.6035], ["C", 0.8333, 0.0037, 0.6031], ["C", 0.668, 0.1701, 0.6032], ["C", 0.8319, 0.4991, 0.6029], ["C", 0.0008, 0.8334, 0.6018], ["C", 0.0024, 0.3377, 0.6024], ["Si", 0.1673, 0.6668, 0.5606], ["Si", 0.3346, 0.0014, 0.561], ["Si", 0.1669, 0.1671, 0.5607], ["Si", 0.3338, 0.5008, 0.561], ["Si", 0.4998, 0.8332, 0.561], ["Si", 0.4998, 0.3335, 0.5612], ["Si", 0.6662, 0.6666, 0.5608], ["Si", 0.8329, 0.0006, 0.5604], ["Si", 0.6665, 0.1673, 0.5606], ["Si", 0.8326, 0.4993, 0.5604], ["Si", 0.0002, 0.833, 0.56], ["Si", 0.0005, 0.334, 0.5602], ["C", 0.1667, 0.5, 0.5464], ["C", 0.3333, 0.8333, 0.5464], ["C", 0.1667, 1.0, 0.5464], ["C", 0.3333, 0.3333, 0.5464], ["C", 0.5, 0.6667, 0.5464], ["C", 0.5, 0.1667, 0.5464], ["C", 0.6667, 0.5, 0.5464], ["C", 0.8333, 0.8333, 0.5464], ["C", 0.6667, 1.0, 0.5464], ["C", 0.8333, 0.3333, 0.5464], ["C", 0.0, 0.6667, 0.5464], ["C", 0.0, 0.1667, 0.5464], ["Si", 0.1667, 0.5, 0.5038], ["Si", 0.3333, 0.8333, 0.5038], ["Si", 0.1667, 1.0, 0.5038], ["Si", 0.3333, 0.3333, 0.5038], ["Si", 0.5, 0.6667, 0.5038], ["Si", 0.5, 0.1667, 0.5038], ["Si", 0.6667, 0.5, 0.5038], ["Si", 0.8333, 0.8333, 0.5038], ["Si", 0.6667, 1.0, 0.5038], ["Si", 0.8333, 0.3333, 0.5038], ["Si", 0.0, 0.6667, 0.5038], ["Si", 0.0, 0.1667, 0.5038], ["C", 0.1667, 0.6667, 0.4896], ["C", 0.3333, 0.0, 0.4896], ["C", 0.1667, 0.1667, 0.4896], ["C", 0.3333, 0.5, 0.4896], ["C", 0.5, 0.8333, 0.4896], ["C", 0.5, 0.3333, 0.4896], ["C", 0.6667, 0.6667, 0.4896], ["C", 0.8333, 0.0, 0.4896], ["C", 0.6667, 0.1667, 0.4896], ["C", 0.8333, 0.5, 0.4896], ["C", 0.0, 0.8333, 0.4896], ["C", 0.0, 0.3333, 0.4896], ["Si", 0.1667, 0.6667, 0.447], ["Si", 0.3333, 0.0, 0.447], ["Si", 0.1667, 0.1667, 0.447], ["Si", 0.3333, 0.5, 0.447], ["Si", 0.5, 0.8333, 0.447], ["Si", 0.5, 0.3333, 0.447], ["Si", 0.6667, 0.6667, 0.447], ["Si", 0.8333, 0.0, 0.447], ["Si", 0.6667, 0.1667, 0.447], ["Si", 0.8333, 0.5, 0.447], ["Si", 0.0, 0.8333, 0.447], ["Si", 0.0, 0.3333, 0.447], ["C", 1.0, 0.5, 0.433], ["C", 0.1667, 0.8333, 0.433], ["C", 0.0, 0.0, 0.433], ["C", 0.1667, 0.3333, 0.433], ["C", 0.3333, 0.6667, 0.433], ["C", 0.3333, 0.1667, 0.433], ["C", 0.5, 0.5, 0.433], ["C", 0.6667, 0.8333, 0.433], ["C", 0.5, 1.0, 0.433], ["C", 0.6667, 0.3333, 0.433], ["C", 0.8333, 0.6667, 0.433], ["C", 0.8333, 0.1667, 0.433], ["Si", 1.0, 0.5, 0.3904], ["Si", 0.1667, 0.8333, 0.3904], ["Si", 0.0, 0.0, 0.3904], ["Si", 0.1667, 0.3333, 0.3904], ["Si", 0.3333, 0.6667, 0.3904], ["Si", 0.3333, 0.1667, 0.3904], ["Si", 0.5, 0.5, 0.3904], ["Si", 0.6667, 0.8333, 0.3904], ["Si", 0.5, 1.0, 0.3904], ["Si", 0.6667, 0.3333, 0.3904], ["Si", 0.8333, 0.6667, 0.3904], ["Si", 0.8333, 0.1667, 0.3904], ["C", 0.1667, 0.6667, 0.3762], ["C", 0.3333, 0.0, 0.3762], ["C", 0.1667, 0.1667, 0.3762], ["C", 0.3333, 0.5, 0.3762], ["C", 0.5, 0.8333, 0.3762], ["C", 0.5, 0.3333, 0.3762], ["C", 0.6667, 0.6667, 0.3762], ["C", 0.8333, 0.0, 0.3762], ["C", 0.6667, 0.1667, 0.3762], ["C", 0.8333, 0.5, 0.3762], ["C", 0.0, 0.8333, 0.3762], ["C", 0.0, 0.3333, 0.3762], ["H", 0.1667, 0.6667, 0.3521], ["H", 0.3333, 0.0, 0.3521], ["H", 0.1667, 0.1667, 0.3521], ["H", 0.3333, 0.5, 0.3521], ["H", 0.5, 0.8333, 0.3521], ["H", 0.5, 0.3333, 0.3521], ["H", 0.6667, 0.6667, 0.3521], ["H", 0.8333, 0.0, 0.3521], ["H", 0.6667, 0.1667, 0.3521], ["H", 0.8333, 0.5, 0.3521], ["H", 0.0, 0.8333, 0.3521], ["H", 0.0, 0.3333, 0.3521], ["Si", 0.999, 0.4983, 0.0008], ["Si", 0.1658, 0.8315, 0.9987], ["Si", 0.9977, 0.9971, 0.0003], ["Si", 0.1665, 0.3295, 0.9994], ["Si", 0.3327, 0.6618, 0.0008], ["Si", 0.3275, 0.1603, 0.9998], ["Si", 0.4982, 0.4974, 0.0011], ["Si", 0.6649, 0.8312, 0.0016], ["Si", 0.4976, 0.9963, 0.9993], ["Si", 0.6656, 0.3299, 0.9999], ["Si", 0.83, 0.6626, 0.9982], ["Si", 0.8342, 0.1652, 0.0008], ["C", 0.1669, 0.6662, 0.0138], ["C", 0.3316, 0.9967, 0.0137], ["C", 0.164, 0.1631, 0.0142], ["C", 0.332, 0.4963, 0.0145], ["C", 0.4983, 0.831, 0.0143], ["C", 0.4976, 0.3292, 0.0134], ["C", 0.6657, 0.6644, 0.0141], ["C", 0.8322, 0.998, 0.0145], ["C", 0.6654, 0.1634, 0.0136], ["C", 0.831, 0.4975, 0.0138], ["C", 0.9986, 0.8299, 0.0129], ["C", 0.0002, 0.3316, 0.0141], ["Si", 0.1668, 0.6671, 0.0565], ["Si", 0.3327, 0.9991, 0.0564], ["Si", 0.1661, 0.1661, 0.0566], ["Si", 0.3329, 0.4992, 0.0569], ["Si", 0.4995, 0.833, 0.0568], ["Si", 0.4994, 0.3324, 0.0564], ["Si", 0.6667, 0.6662, 0.0567], ["Si", 0.8333, 0.9998, 0.057], ["Si", 0.6663, 0.166, 0.0565], ["Si", 0.8327, 0.4996, 0.0564], ["Si", 1.0, 0.8325, 0.0561], ["Si", 0.0001, 0.3329, 0.0566], ["C", 0.1667, 0.5, 0.0708], ["C", 0.3333, 0.8333, 0.0708], ["C", 0.1667, 1.0, 0.0708], ["C", 0.3333, 0.3333, 0.0708], ["C", 0.5, 0.6667, 0.0708], ["C", 0.5, 0.1667, 0.0708], ["C", 0.6667, 0.5, 0.0708], ["C", 0.8333, 0.8333, 0.0708], ["C", 0.6667, 1.0, 0.0708], ["C", 0.8333, 0.3333, 0.0708], ["C", 0.0, 0.6667, 0.0708], ["C", 0.0, 0.1667, 0.0708], ["Si", 0.1667, 0.5, 0.1134], ["Si", 0.3333, 0.8333, 0.1134], ["Si", 0.1667, 1.0, 0.1134], ["Si", 0.3333, 0.3333, 0.1134], ["Si", 0.5, 0.6667, 0.1134], ["Si", 0.5, 0.1667, 0.1134], ["Si", 0.6667, 0.5, 0.1134], ["Si", 0.8333, 0.8333, 0.1134], ["Si", 0.6667, 1.0, 0.1134], ["Si", 0.8333, 0.3333, 0.1134], ["Si", 0.0, 0.6667, 0.1134], ["Si", 0.0, 0.1667, 0.1134], ["C", 0.1667, 0.6667, 0.1276], ["C", 0.3333, 0.0, 0.1276], ["C", 0.1667, 0.1667, 0.1276], ["C", 0.3333, 0.5, 0.1276], ["C", 0.5, 0.8333, 0.1276], ["C", 0.5, 0.3333, 0.1276], ["C", 0.6667, 0.6667, 0.1276], ["C", 0.8333, 0.0, 0.1276], ["C", 0.6667, 0.1667, 0.1276], ["C", 0.8333, 0.5, 0.1276], ["C", 0.0, 0.8333, 0.1276], ["C", 0.0, 0.3333, 0.1276], ["Si", 0.1667, 0.6667, 0.1701], ["Si", 0.3333, 0.0, 0.1701], ["Si", 0.1667, 0.1667, 0.1701], ["Si", 0.3333, 0.5, 0.1701], ["Si", 0.5, 0.8333, 0.1701], ["Si", 0.5, 0.3333, 0.1701], ["Si", 0.6667, 0.6667, 0.1701], ["Si", 0.8333, 0.0, 0.1701], ["Si", 0.6667, 0.1667, 0.1701], ["Si", 0.8333, 0.5, 0.1701], ["Si", 0.0, 0.8333, 0.1701], ["Si", 0.0, 0.3333, 0.1701], ["C", 1.0, 0.5, 0.1842], ["C", 0.1667, 0.8333, 0.1842], ["C", 0.0, 0.0, 0.1842], ["C", 0.1667, 0.3333, 0.1842], ["C", 0.3333, 0.6667, 0.1842], ["C", 0.3333, 0.1667, 0.1842], ["C", 0.5, 0.5, 0.1842], ["C", 0.6667, 0.8333, 0.1842], ["C", 0.5, 1.0, 0.1842], ["C", 0.6667, 0.3333, 0.1842], ["C", 0.8333, 0.6667, 0.1842], ["C", 0.8333, 0.1667, 0.1842], ["Si", 1.0, 0.5, 0.2268], ["Si", 0.1667, 0.8333, 0.2268], ["Si", 0.0, 0.0, 0.2268], ["Si", 0.1667, 0.3333, 0.2268], ["Si", 0.3333, 0.6667, 0.2268], ["Si", 0.3333, 0.1667, 0.2268], ["Si", 0.5, 0.5, 0.2268], ["Si", 0.6667, 0.8333, 0.2268], ["Si", 0.5, 1.0, 0.2268], ["Si", 0.6667, 0.3333, 0.2268], ["Si", 0.8333, 0.6667, 0.2268], ["Si", 0.8333, 0.1667, 0.2268], ["C", 0.1667, 0.6667, 0.241], ["C", 0.3333, 0.0, 0.241], ["C", 0.1667, 0.1667, 0.241], ["C", 0.3333, 0.5, 0.241], ["C", 0.5, 0.8333, 0.241], ["C", 0.5, 0.3333, 0.241], ["C", 0.6667, 0.6667, 0.241], ["C", 0.8333, 0.0, 0.241], ["C", 0.6667, 0.1667, 0.241], ["C", 0.8333, 0.5, 0.241], ["C", 0.0, 0.8333, 0.241], ["C", 0.0, 0.3333, 0.241], ["H", 0.1667, 0.6667, 0.2651], ["H", 0.3333, 0.0, 0.2651], ["H", 0.1667, 0.1667, 0.2651], ["H", 0.3333, 0.5, 0.2651], ["H", 0.5, 0.8333, 0.2651], ["H", 0.5, 0.3333, 0.2651], ["H", 0.6667, 0.6667, 0.2651], ["H", 0.8333, 0.0, 0.2651], ["H", 0.6667, 0.1667, 0.2651], ["H", 0.8333, 0.5, 0.2651], ["H", 0.0, 0.8333, 0.2651], ["H", 0.0, 0.3333, 0.2651], ["Hf", 0.905, 0.1376, 0.7401], ["O", 0.8385, 0.6659, 0.6527], ["O", 0.7817, 0.1953, 0.7094], ["Y", 0.0924, 0.9166, 0.7473], ["O", 0.1642, 0.6564, 0.9155], ["O", 0.296, 0.6939, 0.7252], ["Y", 0.1195, 0.4497, 0.9317], ["Y", 0.1585, 0.6926, 0.6838], ["O", 0.8957, 0.3064, 0.7635], ["Hf", 0.8685, 0.813, 0.6824], ["O", 0.8232, 0.657, 0.9616], ["O", 0.5076, 0.0982, 0.7278], ["O", 0.5003, 0.4992, 0.9636], ["O", 0.9866, 0.0609, 0.9037], ["O", 0.5853, 0.6361, 0.773], ["O", 0.4514, 0.4404, 0.8251], ["O", 0.3223, 0.1642, 0.8976], ["O", 0.7964, 0.6439, 0.8473], ["O", 0.2461, 0.1414, 0.7188], ["O", 0.5828, 0.3246, 0.8499], ["Y", 0.1422, 0.0109, 0.926], ["O", 0.6803, 0.8416, 0.6552], ["O", 0.6661, 0.3324, 0.656], ["O", 0.3377, 0.6584, 0.9635], ["O", 0.2507, 0.4514, 0.7746], ["Hf", 0.2667, 0.3046, 0.7475], ["Y", 0.1219, 0.1673, 0.6805], ["Y", 0.1036, 0.5161, 0.753], ["O", 0.6929, 0.3894, 0.7177], ["Hf", 0.8308, 0.9933, 0.934], ["O", 0.4464, 0.4294, 0.723], ["Y", 0.4758, 0.313, 0.9335], ["O", 0.4892, 0.9852, 0.9623], ["O", 0.9892, 0.5144, 0.7115], ["Hf", 0.4928, 0.2712, 0.8076], ["O", 0.0636, 0.8727, 0.8062], ["Hf", 0.4532, 0.1202, 0.8721], ["O", 0.7403, 0.8012, 0.9104], ["Hf", 0.7384, 0.2303, 0.9299], ["O", 0.3824, 0.9276, 0.8959], ["O", 0.4412, 0.7192, 0.9109], ["Hf", 0.4535, 0.893, 0.7442], ["O", 0.3316, 0.6698, 0.656], ["Hf", 0.3374, 0.8172, 0.9354], ["O", 0.5293, 0.0113, 0.6552], ["Hf", 0.6869, 0.2458, 0.752], ["Y", 0.6824, 0.0156, 0.8083], ["O", 0.5536, 0.0067, 0.8485], ["O", 0.4671, 0.8352, 0.7883], ["O", 0.3183, 0.707, 0.8407], ["O", 0.1749, 0.8447, 0.6525], ["Hf", 0.6849, 0.01, 0.6797], ["Y", 0.1069, 0.0866, 0.8123], ["O", 0.0859, 0.6267, 0.7937], ["Y", 0.4206, 0.6107, 0.8034], ["O", 0.6989, 0.0348, 0.7587], ["O", 0.9068, 0.3924, 0.9118], ["Hf", 0.8406, 0.3753, 0.6836], ["Y", 0.9544, 0.6301, 0.9266], ["O", 0.0011, 0.5012, 0.9643], ["O", 0.996, 0.5044, 0.6531], ["O", 0.877, 0.7011, 0.7578], ["O", 0.8352, 0.1603, 0.9632], ["O", 0.8391, 0.1896, 0.654], ["O", 0.1701, 0.3306, 0.9629], ["Y", 0.4721, 0.25, 0.6939], ["O", 0.0134, 0.8186, 0.8985], ["O", 0.5417, 0.5066, 0.9029], ["O", 0.2747, 0.8959, 0.7608], ["O", 0.3158, 0.1511, 0.9629], ["O", 0.3226, 0.1745, 0.6556], ["O", 0.6927, 0.6865, 0.7073], ["O", 0.6602, 0.3199, 0.9625], ["O", 0.8889, 0.0159, 0.8304], ["Y", 0.8712, 0.8669, 0.8692], ["O", 0.7115, 0.0527, 0.9105], ["Hf", 0.5923, 0.5243, 0.8584], ["O", 0.5591, 0.8631, 0.7089], ["Y", 0.2656, 0.8451, 0.8087], ["O", 0.4985, 0.5043, 0.6557], ["O", 0.3141, 0.2162, 0.7829], ["O", 0.1652, 0.3431, 0.6537], ["Hf", 0.5663, 0.6649, 0.9333], ["Y", 0.8956, 0.6376, 0.8021], ["O", 0.8836, 0.0095, 0.7038], ["O", 0.1009, 0.3004, 0.7229], ["O", 0.5864, 0.724, 0.8523], ["Hf", 0.4685, 0.8138, 0.869], ["O", 0.6664, 0.8319, 0.9642], ["O", 0.1712, 0.8326, 0.9604], ["O", 0.6651, 0.4131, 0.7779], ["O", 0.5852, 0.1533, 0.793], ["O", 0.0311, 0.8202, 0.7042], ["Hf", 0.672, 0.5673, 0.7439], ["O", 0.5943, 0.2427, 0.9049], ["Y", 0.4709, 0.6327, 0.6895], ["O", 0.9877, 0.983, 0.652], ["O", 0.3339, 0.0839, 0.8326], ["O", 0.9883, 0.9957, 0.9633], ["O", 0.0337, 0.0892, 0.7659]]}, "definitions": "The barrier for holes is the channel's valence edge less the insulator's, and that for electrons is the insulator's conduction edge less the channel's. By our own rule, the glass's valence edge passes over one filled level for every 20 anions, which in oxides usually puts it 0.2 to 0.7 eV under the highest, and with nitrogen can put it further. Its conduction edge passes over up to as many empty levels that are spread over fewer than ten atoms.", "run_times": ["r²SCAN and HSE06 on the channel's crystal (8 atoms): 8 s on 16 vCPUs (Intel Xeon).", "melt, quench and vibrations of the glass with PET-MAD, 6 runs (99 atoms): 831 to 927 s each on 4 vCPUs (Intel Xeon).", "r²SCAN relaxation of the glass in the DFT code, 6 runs (99 atoms): 112 to 301 s each on 16 vCPUs (AMD EPYC, Intel Xeon).", "levels of the glass in the DFT code, once with HSE06 and twice with dielectric-dependent PBE0, 6 runs (99 atoms): 342 to 863 s each on 16 vCPUs (AMD EPYC, Intel Xeon).", "melt and quench of the insulator on the channel with PET-MAD, 10 runs (268 atoms): 1,264 to 1,493 s each on 16 vCPUs (AMD EPYC).", "r²SCAN relaxation of the stack in the DFT code, 10 runs (364 atoms): 239 to 1,013 s each on 16 vCPUs (AMD EPYC, Intel Xeon)."]}